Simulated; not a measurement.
{"material": "amorphous SiO₂/largely crystalline HfO₂ with an oxide layer of 50% Al and 50% Dy, at 3.6×10¹⁴ cations/cm²", "family": "thinner and thicker dipole layers between amorphous silica and largely crystalline hafnia", "design": {"dopant": "Al", "codopant": "Dy", "share": 50, "cations": 4}, "added_cations_1e14_per_cm2": {"Al": 1.81, "Dy": 1.81}, "method": "Learned potentials made this structure. NEP89 quenched the two films, and PET-MAD relaxed them, and then, with every mass set to 25 u, melted the middle of the stack at 5000 K, held it at 3200 K for 4.5 ps, cooled it to 1400 K in 9 ps and then to 100 K, and relaxed it. r²SCAN in our DFT code at 500 eV (PAW, Γ point, dipole correction) then relaxed it for up to 12 steps, towards 0.12 eV/Å. Atoms tagged 0 stayed where the potentials put them, and those tagged 2 moved as one body. The undoped stacks' and crystalline oxides' values were calculated beforehand in our DFT code, with the same PAW files. A threshold shift is the vacuum step of a blank, which is the same stack with a layer of HfO₂, less this stack's. The learned potential is poor for open 4f shells, so it melted Y in place of Dy, and only the DFT relaxation tells the two apart. There Dy is trivalent, with its 4f electrons held in the core, so their levels are left out of the gap. The blank's layer has as many cations as this one. What HSE06 adds to the blank is taken from a blank with eight. No cell was tested for whether bonds still join the silica to the hafnia.", "check_against_measurements": "At this dose the method failed its check. With La, Al and Y, mean shifts from the blank were 0.165 V off, where predicting no shift gives 0.166, though the three came out in the measured order. From the stack with no layer, which wasn't the check's zero, they were 0.05 V off. The measured values were interpolated or scaled from other doses, and the other elements and quantities are unchecked at this one. Measured with Al alone, in other stacks: +40 mV for each 10¹⁴/cm² (Suarez-Segovia et al., IEEE Electron Device Letters), and +0.12 V for 0.56 nm of its oxide (Zheng et al., IEEE Transactions on Electron Devices, 2022). Measured with Dy alone, in other stacks: about −0.25 V from a 1 nm cap, of which an unknown share reached the interface (Van Elshocht et al., Journal of Vacuum Science and Technology B 27, 209, 2009).", "limits": "There is no silicon channel, gate metal or fixed charge, and the layer was put at the interface by hand. The potentials have no explicit long-range electrostatics. PET-MAD's energies favour large dipoles more than r²SCAN's do, so it probably exaggerates differences between layers. The slab's free faces can set its gap. The melt's height is fixed by an assumed volume for each oxide, which the added thickness mostly repeats.", "note": "This is one small glass. Its step scatters from glass to glass by 0.6 to 1.2 V, depending on the layer, so only the mean of many is a prediction. A state's shares are as our DFT code divides it among the atoms, and another division would give other shares.", "caution": "Some of these results are doubtful; see the notes after them.", "zero_of_the_shifts": "The blank only adds HfO₂ to HfO₂, which should shift nothing, yet its vacuum step lies 0.21 ± 0.05 V from that of the stack with no layer, for an unknown cause. So the zero of these shifts is unsure by about that much, and those from the blank were mostly more negative than the measured ones. This layer's mean shift is negative from the blank and positive from the stack with no layer, so the calculation doesn't show which way it moves a threshold.", "threshold_shift_of_all_cells_V": {"mean": -0.112, "standard_error": 0.088, "cells": 124, "mean_from_the_stack_with_no_layer": 0.103}, "r2SCAN": {"vacuum_step_hafnia_less_silica_eV": -0.751, "slab_gap_eV": 4.323, "highest_filled_state_shares": {"Si": 0.0, "O": 0.96, "Hf": 0.04, "Al": 0.0, "Dy": 0.0}, "lowest_empty_state_shares": {"Si": 0.02, "O": 0.47, "Hf": 0.49, "Al": 0.01, "Dy": 0.03}, "threshold_shift_V": -1.185, "largest_force_left_eV_per_angstrom": 0.115, "dopants": {"Al": {"effective_coordination_number": 4.38, "oxygen_bond_angstrom": 1.832, "share_of_its_oxygens_on_Si": 0.33, "share_of_its_oxygens_on_Hf": 0.89}, "Dy": {"effective_coordination_number": 5.22, "oxygen_bond_angstrom": 2.266, "share_of_its_oxygens_on_Si": 0.33, "share_of_its_oxygens_on_Hf": 0.75}}, "Si_O_Si_bridges": 43, "oxygens_on_one_Si": 10, "O_O_bonds": 0}, "structure_from_the_learned_potentials": {"cell_angstrom": [10.5, 10.5, 28.0], "elements": "Si O O O O Si Si O O O Si O Si O O Si Si O Si Si O O O O O O O Si O O Si O O O O O O O Si O Si Si O O Si O Si O O O O Si O O O O Si O O O Si O O Si O O Si O O Si Si Si O Hf Hf O O O O O O O O Hf O Hf O O O O O Hf O Hf O Hf O O O O O Hf Hf O O Hf Hf O O O O O Hf Hf O O O O Hf Hf O O O O Hf Hf O O O O Hf Hf O O Hf Hf O Hf Hf O O O Hf O Al O O O O O Dy Al Dy O", "tags": "0000010110110111001010101011001011000011011001010110110111100001101001002212221211111122212121211221211122121112221111221221121112222221122122111111111111", "positions_angstrom": [[2.89, 8.423, 5.969], [7.888, 6.806, 6.317], [8.286, 2.009, 7.296], [9.665, 8.575, 5.821], [4.387, 8.602, 5.394], [0.267, 3.244, 11.624], [6.776, 9.222, 8.851], [4.215, 3.638, 9.914], [0.338, 3.321, 13.246], [8.072, 8.752, 7.987], [2.537, 6.736, 13.964], [10.454, 6.722, 10.544], [1.938, 3.24, 7.036], [6.978, 0.003, 9.77], [1.417, 0.805, 13.818], [9.256, 5.68, 10.128], [1.843, 8.073, 8.51], [3.144, 2.26, 6.557], [8.823, 9.687, 12.101], [1.388, 6.0, 6.511], [5.878, 2.002, 10.825], [4.971, 0.527, 5.804], [1.709, 7.698, 14.96], [1.742, 9.541, 5.612], [7.015, 9.746, 17.085], [8.966, 5.626, 8.506], [9.91, 9.912, 10.906], [1.222, 2.372, 14.242], [0.643, 9.047, 7.969], [0.4, 2.81, 6.732], [0.217, 0.684, 10.281], [2.182, 4.626, 6.273], [5.427, 8.794, 18.913], [2.836, 2.81, 14.21], [7.006, 9.18, 5.559], [5.868, 2.868, 6.248], [1.496, 6.551, 8.042], [10.315, 5.756, 6.214], [1.539, 6.774, 10.919], [6.328, 7.928, 9.706], [8.16, 8.385, 6.392], [6.434, 0.505, 11.219], [7.719, 0.432, 12.191], [10.125, 0.452, 6.341], [8.85, 5.644, 6.882], [9.894, 4.326, 10.81], [0.329, 9.528, 6.431], [2.094, 8.072, 10.098], [4.987, 1.571, 8.308], [1.887, 3.181, 11.213], [1.864, 6.904, 12.487], [9.874, 1.693, 7.313], [1.793, 0.448, 10.522], [8.038, 8.392, 11.598], [2.157, 7.042, 5.534], [9.248, 9.395, 13.626], [6.93, 7.349, 11.101], [2.401, 5.517, 10.37], [2.362, 5.234, 14.533], [5.635, 9.435, 7.724], [4.702, 1.822, 6.715], [6.578, 3.609, 8.61], [3.113, 8.473, 7.586], [3.358, 4.095, 15.142], [10.144, 1.829, 11.283], [1.97, 3.516, 8.621], [2.642, 3.985, 9.997], [10.328, 1.296, 8.798], [8.047, 4.34, 6.418], [5.452, 2.71, 9.405], [7.188, 3.207, 7.14], [5.518, 9.542, 6.11], [3.47, 2.226, 20.778], [10.469, 0.756, 22.172], [1.755, 7.302, 17.147], [6.965, 2.226, 20.783], [5.214, 4.713, 22.548], [5.22, 7.154, 22.599], [0.606, 9.3, 16.612], [5.221, 9.963, 22.545], [6.21, 8.624, 14.476], [0.508, 2.53, 15.698], [8.779, 8.998, 18.939], [2.172, 9.749, 15.235], [10.149, 1.279, 17.743], [10.102, 5.18, 18.52], [10.466, 4.754, 20.591], [10.464, 7.477, 20.786], [10.475, 10.005, 20.587], [7.655, 5.913, 14.608], [1.722, 9.96, 22.542], [6.598, 0.415, 18.629], [3.467, 4.754, 20.593], [3.247, 4.771, 18.43], [10.467, 2.228, 20.785], [7.235, 7.867, 18.026], [3.27, 8.801, 16.71], [3.468, 7.475, 20.789], [8.715, 4.713, 22.547], [1.493, 5.973, 18.72], [6.972, 7.473, 20.78], [3.474, 9.961, 18.346], [0.097, 9.918, 18.452], [1.714, 8.6, 18.886], [1.722, 1.902, 22.595], [3.47, 0.756, 22.17], [5.844, 6.35, 15.088], [8.714, 7.158, 22.606], [6.243, 6.337, 17.067], [0.014, 6.169, 16.657], [8.45, 6.274, 18.636], [3.474, 10.0, 20.588], [6.968, 6.007, 22.175], [8.716, 3.343, 21.074], [5.016, 3.864, 18.905], [2.963, 3.599, 16.666], [3.414, 6.194, 17.084], [4.893, 4.557, 15.025], [6.967, 0.758, 22.174], [8.717, 8.593, 21.071], [8.294, 0.925, 15.327], [1.715, 4.71, 22.547], [8.722, 9.966, 22.539], [4.791, 0.924, 18.484], [7.916, 9.447, 15.151], [1.717, 8.591, 21.071], [1.678, 3.436, 18.881], [8.704, 4.363, 16.578], [1.826, 0.606, 18.798], [5.215, 1.906, 22.601], [5.217, 3.345, 21.073], [5.221, 8.591, 21.072], [1.711, 7.152, 22.601], [6.968, 10.003, 20.59], [10.463, 6.006, 22.177], [8.879, 2.277, 16.556], [8.944, 3.579, 19.004], [1.718, 3.344, 21.071], [3.465, 6.005, 22.178], [5.185, 10.202, 11.907], [8.716, 1.906, 22.6], [6.969, 4.751, 20.592], [1.643, 2.046, 17.412], [8.394, 7.795, 16.27], [4.962, 8.609, 13.159], [7.269, 2.067, 17.72], [4.122, 7.104, 14.013], [3.43, 9.566, 13.592], [5.726, 7.316, 12.143], [2.816, 0.747, 16.442], [6.989, 4.407, 18.265], [8.88, 6.054, 15.88], [3.053, 0.7, 12.178], [7.817, 5.993, 10.812]]}, "structure_after_r2SCAN": {"cell_angstrom": [10.5, 10.5, 28.0], "elements": "Si O O O O Si Si O O O Si O Si O O Si Si O Si Si O O O O O O O Si O O Si O O O O O O O Si O Si Si O O Si O Si O O O O Si O O O O Si O O O Si O O Si O O Si O O Si Si Si O Hf Hf O O O O O O O O Hf O Hf O O O O O Hf O Hf O Hf O O O O O Hf Hf O O Hf Hf O O O O O Hf Hf O O O O Hf Hf O O O O Hf Hf O O O O Hf Hf O O Hf Hf O Hf Hf O O O Hf O Al O O O O O Dy Al Dy O", "tags": "0000010110110111001010101011001011000011011001010110110111100001101001002212221211111122212121211221211122121112221111221221121112222221122122111111111111", "positions_angstrom": [[2.89, 8.423, 5.969], [7.888, 6.806, 6.317], [8.286, 2.009, 7.296], [9.665, 8.575, 5.821], [4.387, 8.602, 5.394], [0.259, 3.325, 11.51], [6.776, 9.222, 8.851], [4.212, 3.701, 9.878], [0.328, 3.733, 13.061], [8.072, 8.752, 7.987], [2.468, 7.208, 13.916], [10.433, 6.751, 10.528], [1.938, 3.24, 7.036], [7.014, 0.066, 9.68], [1.481, 1.34, 13.651], [9.246, 5.717, 10.105], [1.843, 8.073, 8.51], [3.144, 2.26, 6.557], [8.888, 9.79, 12.059], [1.388, 6.0, 6.511], [5.853, 2.055, 10.798], [4.971, 0.527, 5.804], [1.67, 8.26, 14.824], [1.742, 9.541, 5.612], [6.943, 10.364, 16.804], [8.966, 5.626, 8.506], [9.913, 9.962, 10.812], [1.285, 2.899, 14.092], [0.643, 9.047, 7.969], [0.4, 2.81, 6.732], [0.254, 0.73, 10.27], [2.182, 4.626, 6.273], [5.381, 9.471, 18.682], [2.873, 3.37, 14.052], [7.006, 9.18, 5.559], [5.868, 2.868, 6.248], [1.496, 6.551, 8.042], [10.315, 5.756, 6.214], [1.504, 6.854, 10.923], [6.356, 8.008, 9.828], [8.16, 8.385, 6.392], [6.446, 0.556, 11.113], [7.697, 0.476, 12.125], [10.125, 0.452, 6.341], [8.85, 5.644, 6.882], [9.888, 4.299, 10.589], [0.329, 9.528, 6.431], [2.103, 8.106, 10.076], [4.987, 1.571, 8.308], [1.904, 3.183, 11.151], [1.759, 7.164, 12.458], [9.874, 1.693, 7.313], [1.828, 0.501, 10.476], [8.162, 8.427, 11.657], [2.157, 7.042, 5.534], [9.361, 9.721, 13.58], [7.013, 7.415, 11.209], [2.371, 5.56, 10.434], [2.333, 5.743, 14.559], [5.635, 9.435, 7.724], [4.702, 1.822, 6.715], [6.578, 3.609, 8.61], [3.113, 8.473, 7.586], [3.412, 4.616, 15.013], [10.188, 1.863, 11.306], [1.97, 3.516, 8.621], [2.639, 4.054, 9.974], [10.328, 1.296, 8.798], [8.047, 4.34, 6.418], [5.432, 2.746, 9.38], [7.188, 3.207, 7.14], [5.518, 9.542, 6.11], [3.395, 2.931, 20.562], [10.394, 1.461, 21.955], [1.725, 7.929, 17.015], [6.89, 2.931, 20.566], [5.139, 5.418, 22.331], [5.145, 7.86, 22.382], [0.546, 9.93, 16.421], [5.146, 10.668, 22.328], [6.204, 9.116, 14.286], [0.532, 3.117, 15.508], [8.668, 9.704, 18.7], [2.128, 10.319, 15.097], [10.092, 1.926, 17.535], [10.078, 5.809, 18.309], [10.391, 5.459, 20.374], [10.389, 8.182, 20.569], [10.399, 10.71, 20.37], [7.801, 6.472, 14.32], [1.647, 10.665, 22.326], [6.568, 1.023, 18.377], [3.392, 5.46, 20.376], [3.204, 5.407, 18.245], [10.392, 2.934, 20.568], [7.176, 8.468, 17.748], [3.229, 9.414, 16.56], [3.392, 8.18, 20.572], [8.64, 5.418, 22.33], [1.449, 6.646, 18.577], [6.897, 8.178, 20.563], [3.427, 10.643, 18.144], [0.021, 10.577, 18.245], [1.643, 9.285, 18.694], [1.646, 2.607, 22.378], [3.395, 1.461, 21.953], [5.948, 6.844, 14.677], [8.638, 7.863, 22.389], [6.279, 6.931, 16.708], [0.003, 6.801, 16.478], [8.402, 6.917, 18.39], [3.398, 10.705, 20.371], [6.893, 6.712, 21.958], [8.641, 4.048, 20.857], [4.981, 4.543, 18.715], [3.052, 4.135, 16.539], [3.386, 6.823, 16.935], [4.935, 5.073, 14.788], [6.891, 1.463, 21.957], [8.642, 9.298, 20.854], [8.317, 1.532, 15.054], [1.64, 5.415, 22.33], [8.646, 10.671, 22.322], [4.774, 1.583, 18.257], [7.879, 10.054, 14.945], [1.642, 9.296, 20.854], [1.56, 4.134, 18.65], [8.721, 4.973, 16.354], [1.758, 1.275, 18.628], [5.14, 2.612, 22.384], [5.141, 4.051, 20.856], [5.145, 9.296, 20.855], [1.636, 7.857, 22.384], [6.893, 10.708, 20.373], [10.388, 6.711, 21.96], [8.849, 2.895, 16.309], [8.872, 4.243, 18.799], [1.643, 4.049, 20.854], [3.389, 6.71, 21.962], [5.164, 10.264, 11.709], [8.64, 2.611, 22.384], [6.894, 5.456, 20.375], [1.607, 2.681, 17.248], [8.397, 8.422, 16.061], [4.901, 9.007, 13.057], [7.244, 2.691, 17.462], [4.036, 7.599, 13.862], [3.444, 10.073, 13.504], [5.852, 7.424, 12.322], [2.762, 1.346, 16.278], [6.954, 5.039, 18.021], [8.902, 6.681, 15.675], [3.111, 1.082, 12.022], [7.836, 6.04, 10.84]]}, "notes_on_the_results": {"known_limit": "Where our DFT code holds a lanthanide's 4f shell in the core, it uses pslibrary's PAW files with an added f projector. That projector was set by agreement with VASP, so a repeat in VASP isn't wholly independent. "}, "run_times": ["melt and quench of 2 cells with the learned potential PET-MAD, 64 runs (154 atoms): 1,965 to 4,939 s each on 4 vCPUs (AMD EPYC, Intel Xeon).", "r²SCAN relaxation in our DFT code, 126 runs (154 atoms): 100 to 594 s each on 16 vCPUs (AMD EPYC, Intel Xeon).", "HSE06 single point in our DFT code, 4 runs (154 atoms): 413 to 609 s each on 16 vCPUs (AMD EPYC)."]}